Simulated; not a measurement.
{"formula": "Sc2Mn3Ni", "space_group": "P6_3/mmc", "property": "electric field gradients and quadrupole couplings", "method": {"name": "r²SCAN", "program": "our DFT code", "known_error": "In our tests on 74 crystals, none a known magnet or with a U, 83 quadrupole couplings lay typically 10% from the measured ones, but small ones can be far off, and in four salts with nearly degenerate d orbitals Fe's Mössbauer splittings were mostly 1.6 to 3 times too large."}, "notes": ["The gradients are for atoms at rest. Vzz is the tensor's principal value of largest size. A coupling is the size of eQVzz/h, for the isotope's tabulated quadrupole moment Q (Stone, IAEA, INDC(NDS)-0833, 2021).", "The gradient at Ni is less sure than the known error says. In our repeats of gradients over 0.3 × 10²¹ V/m² that passed our other checks, our DFT code's and VASP's sizes differed by over a quarter at 17 of 48 sites of Ni and 12 of 44 of Ir, against 4% of all others.", "The remaining notes are on the crystal's structure and ground state.", "r²SCAN can give a metal moments that are too large, or that the real one lacks, and can choose the wrong order.", "r²SCAN's large moments on Mn made several metals' volumes over 5% too large in our tests."], "caution": "Some of these results are doubtful; see the notes after them.", "values": {"sites": {"Sc": {"Vzz_1e21_V_per_m2": 1.3, "asymmetry": 0.12, "Vzz_axis": "at right angles to c", "isotope": "45Sc", "quadrupole_coupling_size_MHz": 6.92, "highest_NQR_line_MHz": 1.48}, "Mn": {"Vzz_1e21_V_per_m2": -2.49, "asymmetry": 0.28, "isotope": "55Mn", "quadrupole_coupling_size_MHz": 19.9, "highest_NQR_line_MHz": 5.86}, "Ni": {"Vzz_1e21_V_per_m2": 2.09, "asymmetry": 0.67, "isotope": "61Ni", "quadrupole_coupling_size_MHz": 8.17, "highest_NQR_line_MHz": 4.38}}}, "structure": {"cell": {"a": 5.141, "c": 8.316}, "sites": [["Sc", "4f", "1/3", "2/3", 0.0609], ["Mn", "6h", 0.8341, 0.6682, 0.25], ["Ni", "2a", 0, 0, 0]], "relaxed_in": "r²SCAN", "starting_structure": "a calculated one from the Alexandria database"}, "ground_state": {"method": "r²SCAN", "program": "our DFT code", "energy_above_hull_meV_per_atom": 27, "magnetic_order": "ferrimagnetic"}, "notes_on_the_results": {"notes": ["At Mn and Ni, a coarser mesh of k-points may change the gradient by up to a quarter, or by 0.04 × 10²¹ V/m² where it is small.", "The gradients are those of the magnetic state, whose order, uneven filling of the orbitals or slight distortion can give a site a gradient or an asymmetry that the structure's symmetry forbids. Where it makes a site's atoms differ, the largest is given. Vzz runs from −2.49 to −2.11 at Mn. An NQR line leaves out the hyperfine field of that order, which would split it.", "The remaining notes are on the crystal's structure and ground state.", "Another structure of this formula, one from Alexandria in space group C2/m, lies 7 meV per atom below the crystal.", "A non-collinear magnetic order, of which none was calculated, is likely to be lower.", "In its magnetic order, a distortion strains the crystal by up to 2.3% and shifts atoms by up to 0.03 Å, which is averaged out in the structure that is given."]}, "run_times": {"this_property": ["Our DFT code, r²SCAN single point with electric field gradients, 2 runs (12 atoms, spin-polarised): 65 s (500 k-points) and 2.4 min (960 k-points) on 16 vCPUs (Intel Xeon)."]}}